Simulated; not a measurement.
{"formula": "CaAg6Ge2", "space_group": "P4/mmm", "property": "band gap", "method": {"name": "HSE06, without phonons or spin–orbit coupling", "program": "dft", "known_error": "In our tests HSE06 closed several narrow gaps, of up to 0.3 eV, and an optical one of 0.75 eV. A zero can also be false where the real crystal has a lower symmetry."}, "values": {"band_gap_eV": 0.0}, "structure": {"cell": {"a": 4.302, "c": 9.277}, "sites": [["Ca", "1a", 0, 0, 0], ["Ag", "1b", 0, 0, 0.5], ["Ag", "1d", 0.5, 0.5, 0.5], ["Ag", "4i", 0, 0.5, 0.2924], ["Ge", "2h", 0.5, 0.5, 0.1297]], "relaxed_in": "r²SCAN", "starting_structure": "a calculated one from the Alexandria database"}, "ground_state": {"method": "r²SCAN", "program": "dft", "energy_above_hull_meV_per_atom": 34, "band_gap_eV": 0.0, "magnetic_order": "none"}, "run_times": {"this_property": ["HSE06 single point with band energies (9 atoms, 147 k-points, bands at 8 k-points): 33 s on 16 vCPUs (AMD EPYC)."]}}